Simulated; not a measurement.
{"formula": "CeWO4Cl", "space_group": "P2_1/c", "property": "the band gap in LAK, TASK, mTASK or HLE17, semilocal stand-ins for a hybrid", "method": {"name": "a meta-GGA made for gaps, starting from the crystal as relaxed in r²SCAN+U (U = 1 eV on Ce and 3 eV on W)", "program": "VASP 6.6.1", "settings": {"functional": "LAK"}, "run_in": "LAK", "in_general": "Each meta-GGA is self-consistent on the ground state's structure and magnetic order, without spin–orbit coupling. Against measured gaps, our mean signed errors for s–p semiconductors and for insulators over 4.5 eV were: TASK +0.1 and −0.5 eV, mTASK +0.4 and +0.5, LAK −0.2 and −2.4, HLE17 −0.3 and −1.7, and r²SCAN −0.6 and −2.5. All were low for oxides with empty d shells, and TASK averaged −0.7 in oxides and fluorides. VASP gives the levels, and our own scripts find the band edges. Any check in GPAW calls Libxc through a wrapper of our own for LAK and HLE17, and makes some of its PAW files afresh.", "caveats": ["In an insulator, potentials of this kind put the f levels of Ce too near the Fermi level. So a real gap that involves them usually comes out too small, and is often missing where the shell holds electrons."]}, "notes": ["In an insulator, potentials of this kind put the f levels of Ce too near the Fermi level. So a real gap that involves them usually comes out too small, and is often missing where the shell holds electrons."], "structure": {"cell": {"a": 19.69, "b": 5.961, "c": 7.734, "beta": 101.31}, "sites": [["Ce", "4e", 0.1049, 0.193, 0.1787], ["Ce", "4e", 0.3951, 0.6947, 0.574], ["W", "4e", 0.1776, 0.7486, 0.4875], ["W", "4e", 0.3225, 0.248, 0.8104], ["O", "4e", 0.1333, 0.0188, 0.4734], ["O", "4e", 0.1353, 0.0138, 0.91], ["O", "4e", 0.1701, 0.6854, 0.7148], ["O", "4e", 0.2321, 0.2482, 0.241], ["O", "4e", 0.2679, 0.7419, 0.0091], ["O", "4e", 0.3295, 0.1851, 0.0449], ["O", "4e", 0.3652, 0.5136, 0.2759], ["O", "4e", 0.3667, 0.5186, 0.8398], ["Cl", "4e", 0.0103, 0.734, 0.6311], ["Cl", "4e", 0.4896, 0.234, 0.1206]], "relaxed_in": "r²SCAN+U (U = 1 eV on Ce and 3 eV on W)", "starting_structure": "a measured one from the Crystallography Open Database"}, "values": {"band_gap_in_LAK_in_eV": 0.8, "excess_of_the_least_direct_gap_over_the_band_gap_in_LAK_in_eV": 0}, "notes_on_the_results": {"notes": ["Band gap in LAK, by VASP, on the structure and in the magnetic order that r²SCAN+U gave: 0.80 eV, direct, at Γ. Both edges belong to the majority spin. It has no U, but was started by a run in r²SCAN with one, in the ground state's filling of the d and f orbitals, and kept that filling.", "Band gap in r²SCAN+U itself, by our DFT code in the ground state: 1.39 eV, direct, at the zone-boundary point k = (0.5, 0, 0). Here k is in the reciprocal axes of the conventional cell.", "Moments within atomic spheres in LAK: Ce 0.95 μB (r²SCAN+U has 0.95)."]}, "run_times": {"this_calculation": ["VASP, LAK ground state and band-edge search, including its r²SCAN+U start (56 atoms, 12 k-points, spin-polarised): 3.9 h on 60 vCPUs (AMD EPYC)."]}}